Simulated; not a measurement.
{"formula": "Co2Pd6Cu", "space_group": "Fmmm", "property": "electric field gradients and quadrupole couplings", "method": {"name": "r²SCAN", "program": "our DFT code", "known_error": "In our tests on 74 crystals, none a known magnet or with a U, 83 quadrupole couplings lay typically 10% from the measured ones, but small ones can be far off, and in four salts with nearly degenerate d orbitals Fe's Mössbauer splittings were mostly 1.6 to 3 times too large."}, "notes": ["The gradients are for atoms at rest. Vzz is the tensor's principal value of largest size. A coupling is the size of eQVzz/h, for the isotope's tabulated quadrupole moment Q (Stone, IAEA, INDC(NDS)-0833, 2021). A site's number counts its element's sites in the structure's order.", "The gradients are those of the magnetic state, whose order, uneven filling of the orbitals or slight distortion can give a site a gradient or an asymmetry that the structure's symmetry forbids. Where it makes a site's atoms differ, the largest is given. An NQR line leaves out the hyperfine field of that order, which would split it.", "The remaining notes are on the crystal's structure and ground state.", "r²SCAN puts the magnetic metals Cr, Fe and Co too low in energy beside many of their compounds, so one that has been made can seem unstable, most of all where that element is among its competing phases.", "r²SCAN can give a metal moments that are too large, or that the real one lacks, and can choose the wrong order."], "caution": "Some of these results are doubtful; see the notes after them.", "structure": {"cell": {"a": 3.877, "b": 11.151, "c": 11.578}, "sites": [["Co", "8i", 0, 0, 0.3344], ["Pd", "8h", 0, 0.3416, 0], ["Pd", "16m", 0, 0.1573, 0.1672], ["Cu", "4a", 0, 0, 0]], "relaxed_in": "r²SCAN", "starting_structure": "a calculated one from the Alexandria database"}, "values": {"sites": {"Co": {"Vzz_1e21_V_per_m2": -2.95, "asymmetry": 0.25, "isotope": "59Co", "quadrupole_coupling_size_MHz": 30.0, "highest_NQR_line_MHz": 6.38}, "Pd1": {"Vzz_1e21_V_per_m2": -1.72, "asymmetry": 0.06, "isotope": "105Pd", "quadrupole_coupling_size_MHz": 27.5, "highest_NQR_line_MHz": 8.25}, "Pd2": {"Vzz_1e21_V_per_m2": 2.33, "asymmetry": 0.47, "isotope": "105Pd", "quadrupole_coupling_size_MHz": 37.3, "highest_NQR_line_MHz": 10.7}, "Cu": {"Vzz_1e21_V_per_m2": 1.11, "asymmetry": 0.74, "Vzz_axis": "along c", "isotope": "63Cu", "quadrupole_coupling_size_MHz": 5.91, "highest_NQR_line_MHz": 3.21}}}, "ground_state": {"method": "r²SCAN", "program": "our DFT code", "energy_above_hull_meV_per_atom": 5, "magnetic_order": "ferromagnetic"}, "notes_on_the_results": {"notes": ["By Löwdin's projections, Cu's d orbitals hold 9.75 electrons, and dxy + dx²−y² − (dxz + dyz)/2 − dz² is +0.01, with z along the axis of Vzz. These counts move charge from anions to cations, so they compare only between sites with like neighbours, and to about 0.03 electron. A positive imbalance makes Vzz more positive, but uneven p orbitals, which aren't counted, often outweigh it.", "The gradient at Pd1 and Pd2 is what is left of large parts that cancel. In our repeats of gradients over 0.3 × 10²¹ V/m² that passed our other checks, our DFT code's and VASP's sizes differed by over a quarter at 3 of 36 sites of Pd and 12 of 55 of Pt.", "At Co, Pd1 and Pd2, a coarser mesh of k-points may change the gradient by up to a quarter, or by 0.04 × 10²¹ V/m² where it is small."]}, "run_times": {"this_property": ["Our DFT code, r²SCAN single point with electric field gradients, 2 runs (9 atoms, spin-polarised): 1.8 min (1,536 k-points) and 3.6 min (3,000 k-points) on 16 vCPUs (AMD EPYC).", "Our DFT code, r²SCAN single point (9 atoms, 1,296 k-points, spin-polarised): 2.0 min on 16 vCPUs (AMD EPYC).", "Together these used 2.0 vCPU-hours."]}}